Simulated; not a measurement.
{"formula": "MnAuO3", "space_group": "P2_1/m", "property": "effective masses", "method": {"name": "r²SCAN+U without spin–orbit coupling or phonons, as the bare bands' conductivity masses, averaged over each edge's carriers at 300 K", "program": "The DFT code and BoltzTraP2 26.3.1"}, "notes": ["A carrier's mass is the harmonic mean over directions.", "The distance to the next band is the least at one k-point, among the states within 0.1 eV of the edge.", "The moments are held in their order, which a real crystal may have lost at 300 K. Another order, even of nearly the same energy, can halve or double a heavy mass.", "These masses can depend strongly on the U, and with the same U two codes differed by a quarter in one of our tests. Real carriers in such a crystal may hop as small polarons, which are left out.", "The remaining notes are on the crystal's structure and ground state.", "In our tests on oxides, the gap in r²SCAN with a U missed measured ones by 0.5 eV on average, and was about as often too wide as too narrow.", "r²SCAN+U can choose the wrong magnetic order, or give one to a crystal that really has none."], "caution": "Some of these results are doubtful; see the notes after them.", "structure": {"cell": {"a": 4.47, "b": 5.939, "c": 4.942, "beta": 97.15}, "sites": [["Mn", "2e", 0.4692, 0.25, 0.5297], ["Au", "2a", 0, 0, 0], ["O", "2e", 0.249, 0.25, 0.8805], ["O", "4f", 0.2681, 0.5047, 0.3501]], "relaxed_in": "r²SCAN+U (U = 1.7 eV on Mn)", "starting_structure": "a calculated one from the Alexandria database"}, "values": {"electron_mass_mₑ": 1.6, "electron_masses_by_direction_mₑ": {"at 5° from [101]": 0.96, "along b": 1.4, "at 11° from [10−1]": 7.7}, "electron_density_of_states_mass_mₑ": 3.2, "effective_density_of_conduction_states_at_300_K_per_cm3": 1.5e+20, "distance_to_the_next_conduction_band_of_its_spin_eV": 0.29, "hole_mass_mₑ": 5.6, "hole_masses_by_direction_mₑ": {"along b": 3.4, "along a": 4.9, "normal to the ab plane": 29}, "hole_density_of_states_mass_mₑ": 5.0, "effective_density_of_valence_states_at_300_K_per_cm3": 2.8e+20, "distance_to_the_next_valence_band_of_its_spin_eV": 0.07}, "ground_state": {"method": "r²SCAN+U", "program": "dft", "energy_above_hull_meV_per_atom": 72, "magnetic_order": "antiferromagnetic"}, "notes_on_the_results": {"notes": ["The gap of these bands, 1.34 eV, is well under HSE06's, 2.77, but HSE06 can overstate the gaps of such compounds, so either may be the nearer.", "The magnetic cell is twice as large as the crystal's primitive cell. That folds the bands, so the next band can be the same one, brought from another wavevector."], "on_the_method": {"known_error": "We have no test on magnets or on bands as narrow as its holes', whose masses depend strongly on the functional and the U, and whose real carriers often hop as small polarons."}}, "run_times": {"this_property": ["r²SCAN+U single point with band energies, 7 runs (20 atoms, 160 k-points, spin-polarised): from 16 s (bands at 1 k-point) to 58 s (bands at 320 k-points) on 16 vCPUs (AMD EPYC), summing to 4.3 min.", "BoltzTraP2, band interpolation and Boltzmann transport (20 atoms, 12 bands, 622 irreducible k-points): 34 s on 4 vCPUs (AMD EPYC).", "Together these used 71 vCPU-minutes."]}}